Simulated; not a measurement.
{"property": "formation energy and charge levels of a defect in a 2D semiconductor or insulator", "host": "monolayer WS₂ (2H)", "formula": "WS2", "defect": "an adatom of Tl", "symbol": "Tl_ad", "series": ["Adatoms on monolayer WS₂, with what is put in changing", "Monolayers with Tl as an adatom, with the host changing"], "method": "Plane-wave PAW DFT in our DFT code, on a free-standing monolayer that repeats only in its plane, with no symmetry and no vibrations. r²SCAN+rVV10 made 84 rough relaxations in a cell of 48 sites at one k-point, from different sites, remade bonds, random moves and net spins, and from the lowest neutral shapes among 120 relaxations in a learned potential. The search had no starts from the learned potential PET-MAD. In 3,051 other cases its starts gave a neutral form over 0.1 eV (4% of a typical gap) below the other first starts' in 1.0%, and such a form of another defect in 2.4%. That test covered only neutral states. r²SCAN+rVV10 relaxed the lowest few at each charge in the main cell of 108 sites at Γ, and HSE06, which has no dispersion here, relaxed the lowest few of those, and each charge's shape at the next. r²SCAN+rVV10 also tried HSE06's lowest. rev-vdW-DF2 relaxed only r²SCAN+rVV10's lowest, or failing that HSE06's. Each of these three functionals has its own lattice, which is held. Forces were brought under 0.025 eV/Å. The charges from −2 to +2 were tried. The screened hybrid is a single point on HSE06's structure. It is r²SCAN with a share of exact exchange that follows the sheet's calculated screening, from 7% at short range to 100% at long range. Spin–orbit coupling is only in the values that name it, which are single points with any moment along the normal. Each listed charge's lowest state in the main cell was tested by our DFT code's search for lower electronic states. A charged cell is corrected to a lone defect by our own form of the dielectric-slab correction (after Komsa and others, Phys. Rev. X 4, 031044), with r²SCAN+rVV10's static polarisabilities and the far atoms' potentials.", "lab_check_and_known_error": "This kind missed its lab check for levels, sites and ionisation energies, and passed it for the type of doping. The levels were measured by tunnelling in Mo and W dichalcogenides on substrates, while these sheets are free, and are themselves uncertain by 0.1 to 0.35 eV. With spin–orbit shifts added, HSE06's one-electron levels missed 21 measured depths by 0.30 eV on average (14% of the gap, against a mark of 10%), mostly by being shallower, and ordered 87% of clearly different pairs rightly. Its charge transition levels missed 12 by 0.29 eV (15%), the screened hybrid's by 0.27 (14%), and both ordered only 55% rightly. HSE06 had the measured type of doping in 24 of 26 cases, and the site, shape or spin in 10 of 14, some of them measured on thicker crystals, and two hosts' ionisation energies missed by 3% on average. Before doubtful measurements were set aside those were 25 of 29, 10 of 15 and, for three hosts, 6%. No formation energy was checked against a measurement. In r²SCAN+rVV10, and mostly in Mo and W dichalcogenides, a cell about twice as large moved formation energies and levels by 0.02 eV on average (under 1% of the mean energy or gap), though a shallow carrier's can move by 0.2. In that functional VASP repeated 49 formation energies to 0.02 eV on average (0.7% of their mean size), and 99 levels to under 0.01 eV (0.3% of the gap). In 59 cases from across this kind, a search with three times the starts found an HSE06 state that was over 0.1 eV lower (4% of a typical gap) at 10 of 195 charges, by up to 0.85 eV, though at none in a Mo or W dichalcogenide.", "definitions": "A defect counts as named while its guests stay near their sites and no other atom leaves its own by most of a bond. Other defects of the same atoms, such as swaps, weren't searched in full. Charge transition levels are thermodynamic, between the lowest shapes and spins found at each charge, and include the weakly screened energy of charging a sheet in vacuum. Of the band gaps, only the screened hybrid's and G₀W₀'s have that energy too, so a level just beyond another method's edge (a negative depth) can be inside a free sheet's gap. The screened hybrid's depths can be a few tenths of an eV too large, as its gap is mostly wider than G₀W₀'s and lacks spin–orbit coupling. A substrate or a dielectric would narrow the gap, and make donors and acceptors shallower. A carrier spreads over the cell if its mean weight on the outer half of the atoms is over 60% of that on all. A charge that is only such a carrier isn't counted, and a method that doesn't hold a charge has no value for its levels. A defect that is positive at mid-gap acts as a donor, and one that is negative as an acceptor, while a neutral one may still be a deep trap. There two charges are given where a level lies within 0.1 eV, and a neutral defect's spread carrier counts as given up. The screening length is 2π times the in-plane polarisability. One-electron levels are Kohn–Sham eigenvalues above that method's valence band, aligned by the far atoms with no charge correction. They're among the ten bands on either side of the last filled one, less those that spread over the cell. Without spin or spin–orbit coupling each holds two electrons. HSE06's solid reservoirs have r²SCAN+rVV10's cells, which are scaled to its own minimum unless they hold layers, chains or molecules. In a limit that is rich in one of the host's elements, the monolayer sets the other's, and no further compound is considered. A method in which the monolayer is unstable against its elements has no such limits. Heights count from the bent sheet, and nearest atoms are in Å from the defect's middle, with z along the normal. Moments are Hirshfeld's. A small v is a vacancy.", "notes": ["At the charge +2, r²SCAN+rVV10 didn't hold a further hole at the defect.", "At the charge -2, r²SCAN+rVV10 didn't hold a further electron at the defect."], "host_values": {"lattice_constants_Å": {"HSE06": [3.159], "r²SCAN+rVV10": [3.17], "rev-vdW-DF2": [3.173]}, "bonds_in_HSE06_Å": {"W–S": [2.4]}, "band_gap_eV": {"HSE06": 2.36, "screened hybrid": 2.93, "r²SCAN+rVV10": 1.97, "rev-vdW-DF2": 1.86, "r²SCAN+rVV10 with spin–orbit coupling": 1.71, "G₀W₀ from r²SCAN, on HSE06's structure": 2.7}, "valence_band_from_the_vacuum_eV": {"HSE06": -6.11, "screened hybrid": -6.43, "r²SCAN+rVV10": -5.95, "rev-vdW-DF2": -5.93, "r²SCAN+rVV10 with spin–orbit coupling": -5.72}, "static_screening_length_in_r²SCAN+rVV10_Å": 37.7, "formation_energy_eV_per_formula_unit": {"HSE06": -2.74, "r²SCAN+rVV10": -2.55, "rev-vdW-DF2": -2.49}}, "formation_energy_when_neutral_eV": {"caution": "Some of these results are doubtful; see the notes after them.", "from hcp Tl": {"HSE06": 1.31, "r²SCAN+rVV10": 1.26, "rev-vdW-DF2": 1.13}, "notes_on_the_results": {"caution": ["A carrier spreads over the cell, so this value depends on the cell's size. In r²SCAN+rVV10 it moves by +0.18 eV from Γ to the zone's boundary."]}}, "energy_released_as_the_free_neutral_atom_joins_the_sheet_eV": {"HSE06": 0.65, "r²SCAN+rVV10": 1.09, "rev-vdW-DF2": 1.08}, "charge_with_the_Fermi_level_at_mid_gap": {"HSE06": "+1", "screened hybrid": "+1", "r²SCAN+rVV10": "+1", "rev-vdW-DF2": "+1"}, "charges_stable_within_the_gap": {"HSE06": [1, 0], "screened hybrid": [1, 0]}, "charge_transition_levels": [{"transition": "(+1/0)", "caution": "Some of these results are doubtful; see the notes after them.", "from_the_vacuum_eV": {"HSE06": -4.24, "screened hybrid": -4.3, "r²SCAN+rVV10": -4.4, "rev-vdW-DF2": -4.54, "r²SCAN+rVV10 with spin–orbit coupling": -4.52}, "above_the_valence_band_eV": {"HSE06": 1.87, "screened hybrid": 2.13, "r²SCAN+rVV10": 1.55, "rev-vdW-DF2": 1.39, "r²SCAN+rVV10 with spin–orbit coupling": 1.21}, "below_the_conduction_band_eV": {"HSE06": 0.49, "screened hybrid": 0.8, "r²SCAN+rVV10": 0.42, "rev-vdW-DF2": 0.48, "r²SCAN+rVV10 with spin–orbit coupling": 0.5}, "notes_on_the_results": {"caution": ["A carrier spreads over the cell, so this is a shallow, band-like level whose depth is mostly set by the cell's size, above all in the screened hybrid. In r²SCAN+rVV10 it moves by +0.18 eV from Γ to the zone's boundary."]}}, {"transition": "(0/-1)", "caution": "Some of these results are doubtful; see the notes after them.", "from_the_vacuum_eV": {"HSE06": -3.29, "screened hybrid": -3.38, "r²SCAN+rVV10": -3.52, "rev-vdW-DF2": -3.7, "r²SCAN+rVV10 with spin–orbit coupling": -3.62}, "above_the_valence_band_eV": {"HSE06": 2.82, "screened hybrid": 3.05, "r²SCAN+rVV10": 2.43, "rev-vdW-DF2": 2.23, "r²SCAN+rVV10 with spin–orbit coupling": 2.11}, "below_the_conduction_band_eV": {"HSE06": -0.46, "screened hybrid": -0.12, "r²SCAN+rVV10": -0.46, "rev-vdW-DF2": -0.37, "r²SCAN+rVV10 with spin–orbit coupling": -0.4}, "notes_on_the_results": {"caution": ["A carrier spreads over the cell at one of the two charges, so this value depends on the cell's size. In r²SCAN+rVV10 it moves by +0.13 eV from Γ to the zone's boundary. At the charge -1 the carrier is lower when spread over the cell in HSE06, where a higher state that holds it is counted."]}}], "agreement_of_the_methods": "HSE06, r²SCAN+rVV10 and rev-vdW-DF2 agree on the sign of the formation energy from the elements, and span 0.18 eV, or 14% of the largest. HSE06, screened hybrid, r²SCAN+rVV10 and rev-vdW-DF2 agree on its charge at mid-gap. From the vacuum, the 4 functionals' (+1/0) levels span 0.30 eV, or 13% of HSE06's gap. From the vacuum, the 4 functionals' (0/-1) levels span 0.41 eV, or 17% of HSE06's gap.", "states": [{"charge": 1, "method": "HSE06", "net_spin_μB": 0, "structure": "One Tl lies 2.52 Å beyond the sheet's outer plane of atoms, in line with a site of W along the normal, with 3 S at 3.13 Å and 1 W at 4.08 Å.", "Bader_charges_e": ["Tl +0.80"], "one_electron_levels_in_the_gap_eV": {"HSE06": [], "r²SCAN+rVV10 with spin–orbit coupling": ["1.46 (×2): empty"]}, "charge_correction_eV": 1.06, "nearest_atoms": ["Tl 0.00 0.00 4.09", "S 0.00 1.83 1.56", "S 1.59 -0.92 1.57", "S -1.59 -0.92 1.57", "W 0.00 0.00 0.01"], "next_states_found": [{"higher_by_eV": {"HSE06": 0.07}, "net_spin_μB": 0, "structure": "One Tl lies 2.59 Å beyond the sheet's outer plane of atoms, in a hollow, with 3 S at 3.17 Å."}]}, {"charge": 0, "method": "HSE06", "net_spin_μB": 1, "structure": "One Tl lies 2.40 Å beyond the sheet's outer plane of atoms, in line with a site of W along the normal, with 3 S at 3.03 Å and 1 W at 3.96 Å.", "largest_moments_μB": ["W 0.20", "W 0.06", "W 0.06", "W 0.06", "W 0.06", "W 0.05", "W 0.05"], "Bader_charges_e": ["Tl +0.73"], "electrons_spread_over_the_cell": 1, "one_electron_levels_in_the_gap_eV": {"HSE06": [], "r²SCAN+rVV10 with spin–orbit coupling": ["1.65: filled"]}, "nearest_atoms": ["Tl 0.00 0.00 3.96", "S 0.00 1.84 1.55", "S 1.59 -0.92 1.55", "S -1.60 -0.92 1.55", "W 0.00 0.00 0.00"]}, {"charge": -1, "method": "HSE06", "net_spin_μB": 0, "structure": "One Tl lies 2.46 Å beyond the sheet's outer plane of atoms, bridging two atoms, with 2 S at 2.95 Å.", "Bader_charges_e": ["Tl +0.51"], "one_electron_levels_in_the_gap_eV": {"HSE06": ["2.06: filled, 46% on W, 41% on S, 13% on Tl"], "r²SCAN+rVV10 with spin–orbit coupling": ["1.64 (×2): filled"]}, "charge_correction_eV": 0.69, "nearest_atoms": ["Tl 0.00 0.00 4.02", "S 1.58 0.40 1.56", "S -1.58 0.40 1.56", "S 0.00 -2.31 1.67", "S 0.00 3.14 1.57"]}], "lowest_neutral_shapes_of_the_search": [{"method": "r²SCAN+rVV10, roughly, in the small cell", "above_the_lowest_eV": 0.0, "net_spin_μB": 1, "structure": "One Tl lies 2.46 Å beyond the sheet's outer plane of atoms, bridging two atoms, with 2 S at 2.91 and 2.99 Å."}, {"method": "r²SCAN+rVV10, roughly, in the small cell", "above_the_lowest_eV": 0.0, "net_spin_μB": 1, "structure": "One Tl lies 2.42 Å beyond the sheet's outer plane of atoms, leaning from its nearest atom, with 1 S at 2.87 Å."}], "run_times": ["r²SCAN+rVV10 single point in our DFT code (48 atoms): 13 s on 4 vCPUs (AMD EPYC).", "r²SCAN+rVV10 rough relaxations of the search, up to eight in turn, in our DFT code, 19 runs (49 atoms): 64 to 13,195 s each on 4 vCPUs (AMD EPYC 9755).", "relaxations with a learned potential, and not DFT (49 atoms): 6 s on one shared H100.", "r²SCAN+rVV10 single point in our DFT code, 5 runs (108 to 109 atoms): 21 to 216 s each on 16 vCPUs (AMD EPYC, AMD EPYC 9755).", "r²SCAN+rVV10 relaxation in our DFT code, 16 runs (109 atoms): 76 to 1,238 s each on 16 vCPUs (AMD EPYC 9755, Intel Xeon 6975P-C).", "HSE06 single point in our DFT code (108 atoms): 15 s on one H200.", "HSE06 relaxation in our DFT code, 8 runs (109 atoms): 11 to 43 s each on one H100.", "HSE06 search for a lower electronic state in our DFT code, 4 runs (109 atoms): 34 to 58 s each on one H100.", "r²SCAN+rVV10 search for a lower electronic state in our DFT code, 4 runs (109 atoms): 279 to 2,040 s each on 16 vCPUs (AMD EPYC 9755).", "screened hybrid single point in our DFT code (108 atoms): 20 s on one H200.", "screened hybrid single point with a search for a lower electronic state in our DFT code, 3 runs (109 atoms): 31 to 99 s each on one H100.", "rev-vdW-DF2 single point in our DFT code (108 atoms): 19 s on 16 vCPUs (AMD EPYC).", "rev-vdW-DF2 relaxation with a search for a lower electronic state in our DFT code, 3 runs (109 atoms): 83 to 281 s each on 16 vCPUs (AMD EPYC 9755).", "r²SCAN+rVV10 spin–orbit single point in our DFT code (108 atoms): 9 s on one H200.", "r²SCAN+rVV10 spin–orbit single point with a search for a lower electronic state in our DFT code, 3 runs (109 atoms): 17 to 45 s each on one H100."]}